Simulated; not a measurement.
{"formula": "CsPa2S5", "space_group": "Immm", "property": "magnetic ground state among collinear orders", "method": {"name": "r²SCAN+rVV10", "program": "dft", "known_error": "On compounds of Ce, Yb and the actinides in our tests, it told rightly whether a magnet has a net moment or is an antiferromagnet in 29 of 41, and gave moments to 30 of 43 that have no magnetic order. Its competing phases and elements may have used any of our builds. Put on one zero, their energies agreed within 0.13 meV per atom in nine of ten, but about one magnetic run in fifty ended in another state."}, "notes": ["The moments are spins alone, and a site's is that within a sphere whose radius is about 0.4 of its atom's shortest bond.", "A label such as S1 counts that element's sites, in the structure's order.", "The values with spin–orbit coupling rest on a further run, with no atom moved and the spins started along c. All the others leave it out.", "The polarisation is averaged over about 0.1 eV.", "Few compounds of Pa have been made, so a missing competing phase is likelier than usual.", "A partly filled 5f shell has several states in r²SCAN, and a calculation can end in one that is up to 0.1 eV per atom above the lowest, with another gap and another ranking of the magnetic orders.", "The moments on protactinium are the spins alone, without the orbital moment, which opposes the spin and is usually as large or larger. The real moments on protactinium, and their order, may be quite different, or they may vanish.", "r²SCAN+rVV10 can give a metal moments that are too large, or that the real one lacks, and can choose the wrong order."], "caution": "Some of these results are doubtful; see the notes after them.", "values": {"magnetic_order": "ferromagnetic", "kind_of_order_is_decided_in_this_method": false, "net_moment_μB_per_formula_unit": 1.0, "magnetisation_T": 0.056, "site_moments_μB": {"Pa": 0.46, "S1": -0.03}, "spin_polarisation_at_fermi_level_percent": 100, "whole_band_gap_of_the_insulating_spin_eV": 1.9, "with_spin_orbit": {"sizes_of_spin_moments_μB": {"Pa": 0.41}, "net_spin_moment_μB_per_formula_unit": 0.9}, "without_it_on_the_same_k_points": {"sizes_of_spin_moments_μB": {"Pa": 0.45}, "net_spin_moment_μB_per_formula_unit": 1.0}, "list_of_orders": [{"order": "parallel spins", "energy_meV_per_magnetic_atom": 0}, {"order": "spins opposed in none of the Pa–Pa pairs at 4.18 Å, none at 4.45 Å and all at 5.31 Å", "energy_meV_per_magnetic_atom": 0.1}, {"order": "spins opposed in none of the Pa–Pa pairs at 4.18 Å, half at 4.45 Å and all at 5.31 Å", "energy_meV_per_magnetic_atom": 0.3}, {"order": "spins opposed in none of the Pa–Pa pairs at 4.18 Å, half at 4.45 Å and none at 5.31 Å", "energy_meV_per_magnetic_atom": 0.5}]}, "structure": {"cell": {"a": 4.182, "b": 6.923, "c": 14.336}, "sites": [["Cs", "2a", 0, 0, 0], ["Pa", "4j", 0.5, 0, 0.3149], ["S", "2d", 0.5, 0, 0.5], ["S", "8l", 0, 0.2525, 0.3389]], "relaxed_in": "r²SCAN+rVV10", "starting_structure": "a calculated one from the Alexandria database"}, "ground_state": {"method": "r²SCAN+rVV10", "program": "dft", "energy_above_hull_meV_per_atom": 16}, "notes_on_the_results": {"notes": ["By their coarse meshes of k-points, the list's energies can be several meV off.", "The crystal lies 16 meV per atom above another structure of this formula, one built by analogy with a form of CsPa₂Se₅, in space group I4/mcm.", "The magnetic order is undecided, since the lowest states are too close to rank with confidence. One of them has opposed spins and no net moment, and the values are for another. The pairs that S bridges at over 140° are Pa–S–Pa at 5.31 Å (180°).", "This is the lowest state found from 12 collinear starts. The list's distances and energies, per Pa, are from rougher runs with fewer k-points, on the structure relaxed from parallel spins. With the full k-points, and relaxed only where that promised a gain, the best other state lies 0.2 meV per Pa higher. The list leaves out further states, from +2.0 up.", "It is a half-metal, with its gap in the minority spin. r²SCAN puts the filled 5f levels of protactinium too high and the empty ones too low, which can close a gap, and then makes its magnetic order and spin polarisation unreliable.", "Spin–orbit coupling takes the ground state's density of states at the Fermi level from 0.28 to 0.70 per eV per atom. So large a change may come from a sharp peak, and is then unreliable."]}}